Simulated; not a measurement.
{"formula": "MgCoPdO4", "space_group": "Imma", "property": "band gap and magnetic moments under pressure", "method": {"name": "r²SCAN+U (U = 2.3 eV on Co), from cells of slightly less and more volume with the shape and atoms relaxed, at 0 K", "program": "dft", "known_error": "In our tests of r²SCAN on nine mostly stiff crystals without moments, the gap's dE/d ln V was on average 1.0 eV from the measured one and its dE/dP 7 meV per GPa, though a soft crystal's error per GPa can be many times that, and those tests say nothing of a magnet's slopes."}, "notes": ["The remaining notes are on the crystal's structure and ground state.", "In our tests on oxides, the gap in r²SCAN with a U missed measured ones by 0.5 eV on average, and was about as often too wide as too narrow.", "r²SCAN+U can choose the wrong magnetic order, or give one to a crystal that really has none."], "caution": "Some of these results are doubtful; see the notes after them.", "values": {"gap_slope_with_pressure_meV_per_GPa": -2.8, "gap_slope_with_log_volume_eV": 0.46, "least_direct_gap_slope_with_log_volume_eV": 0.46, "log_moment_slope_with_log_volume": -0.06, "hydrostatic_bulk_modulus_GPa": 160}, "structure": {"cell": {"a": 5.886, "b": 6.019, "c": 8.754}, "sites": [["Mg", "4e", 0, 0.25, 0.6429], ["Co", "4c", 0.25, 0.25, 0.25], ["Pd", "4a", 0, 0, 0], ["O", "8h", 0, 0.0167, 0.229], ["O", "8i", 0.2288, 0.25, -0.0001]], "relaxed_in": "r²SCAN+U (U = 2.3 eV on Co)", "starting_structure": "a calculated one from the Alexandria database"}, "ground_state": {"method": "r²SCAN+U", "program": "dft", "energy_above_hull_meV_per_atom": 70, "band_gap_eV": 0.29, "magnetic_order": "antiferromagnetic"}, "notes_on_the_results": {"notes": ["With 1% less and more volume (steps of 0.01 in ln V), and the shape and atoms relaxed, in the same magnetic order, the pressure changes by +1.64 and −1.57 GPa, which is a bulk modulus of 160 GPa. Each 1% of volume changes a by 0.39%, b by 0.28% and c by 0.33%.", "The r²SCAN+U gap changes by −4 meV when squeezed and by +5 meV when stretched, so dE/d ln V is 0.46 eV and dE/dP is −2.8 meV per GPa.", "The gap stays direct, so the least direct gap has nearly the same slope.", "The integral of the spin density's size, which is 0.45 μB per atom, changes by +0.05% when squeezed and by −0.06% when stretched, so d ln m/d ln V is −0.06.", "A slope of under 1 eV in the volume is within the method's error, so even its sign is unsure."]}, "run_times": {"this_property": ["r²SCAN+U relaxation in a fixed cell, 6 runs (28 atoms, 144 k-points, spin-polarised): from 23 s (2 steps) to 2.2 min (4 steps) on 16 vCPUs, summing to 8.8 min.", "r²SCAN+U single point with band energies, 3 runs (28 atoms, 144 k-points, bands at 107 k-points, spin-polarised): 41 to 81 s each on 16 vCPUs (Intel Xeon), summing to 3.1 min.", "Together these used 3.2 vCPU-hours."]}}